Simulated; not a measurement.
{"formula": "ScInS3", "space_group": "Cmc2_1", "property": "electric field gradients and quadrupole couplings", "method": {"name": "r²SCAN+rVV10", "program": "dft", "known_error": "In our tests on 74 crystals, 83 quadrupole couplings of various elements lay typically 10% from the measured ones, and within 25% four times in five, though small ones can be far off."}, "notes": ["The gradients are for atoms at rest. Vzz is the tensor's principal value of largest size. A coupling is the size of eQVzz/h, for the isotope's tabulated quadrupole moment Q (Stone, IAEA, INDC(NDS)-0833, 2021). A site's number counts its element's sites in the structure's order.", "Spin–orbit coupling is left out, which can move the gradients at and beside In. In our tests it moved some heavy elements' by next to nothing, and Bi's in Bi₂Se₃ by over half.", "The remaining notes are on the crystal's structure and ground state.", "The gap in r²SCAN+rVV10 is typically 20 to 30% too narrow, by our tests."], "caution": "Some of these results are doubtful; see the notes after them.", "structure": {"cell": {"a": 3.87, "b": 19.009, "c": 6.332}, "sites": [["Sc", "4a", 0, 0.1698, 0], ["In", "4a", 0, 0.3897, 0.0615], ["S", "4a", 0, 0.0602, 0.7466], ["S", "4a", 0, 0.2738, 0.2669], ["S", "4a", 0, 0.3924, 0.682]], "relaxed_in": "r²SCAN+rVV10", "starting_structure": "a calculated one from the Alexandria database"}, "values": {"sites": {"Sc": {"Vzz_1e21_V_per_m2": -0.45, "asymmetry": 0.96, "isotope": "45Sc", "quadrupole_coupling_size_MHz": 2.41, "highest_NQR_line_MHz": 0.465}, "In": {"Vzz_1e21_V_per_m2": 10.3, "asymmetry": 0.48, "Vzz_axis": "at 83° to its shortest bond (to S)", "isotope": "115In", "quadrupole_coupling_size_MHz": 191, "highest_NQR_line_MHz": 31.3}, "S1": {"Vzz_1e21_V_per_m2": -8.11, "asymmetry": 0.5, "isotope": "33S", "quadrupole_coupling_size_MHz": 13.6, "highest_NQR_line_MHz": 7.09}, "S2": {"Vzz_1e21_V_per_m2": 5.08, "asymmetry": 0.32, "isotope": "33S", "quadrupole_coupling_size_MHz": 8.53, "highest_NQR_line_MHz": 4.34}, "S3": {"Vzz_1e21_V_per_m2": 10.5, "asymmetry": 0.28, "isotope": "33S", "quadrupole_coupling_size_MHz": 17.6, "highest_NQR_line_MHz": 8.93}}}, "ground_state": {"method": "r²SCAN+rVV10", "program": "dft", "energy_above_hull_meV_per_atom": 52, "magnetic_order": "none"}, "notes_on_the_results": {"notes": ["By Löwdin's projections, In's p orbital along the axis of Vzz holds 0.48 electrons, and the two across it 0.54 each on average. These counts move charge from anions to cations, so they compare only between sites with like neighbours, and to about 0.03 electron. In our tests an imbalance of under 0.2 electron followed the gradient poorly.", "Where the asymmetry is near 1, Vzz's sign and axis say little."]}, "run_times": {"this_property": ["r²SCAN+rVV10 single point with electric field gradients (10 atoms, 200 k-points): 21 s on 4 vCPUs (AMD EPYC).", "r²SCAN+rVV10 single point (10 atoms, 200 k-points): 25 s on 4 vCPUs (AMD EPYC).", "Together these used 3.1 vCPU-minutes."]}}